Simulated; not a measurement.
{"formula": "Na2Mg(SeO4)2·2H2O", "space_group": "P-1", "property": "infrared spectrum", "method": {"name": "r²SCAN, from the harmonic vibrations at Γ and the Born charges", "program": "dft", "known_error": "In our tests of r²SCAN on 200 measured infrared and Raman lines of 41 crystals, half of the frequencies were within 1.6% and nine in ten within 7%, soft ones worst, but no intensity was compared with a measurement."}, "notes": ["By symmetry, the optical modes are 27Ag, seen in Raman spectra alone; and 27Au, seen in infrared spectra alone.", "Only a few kinds of bond are examined in naming a mode's motion, so it may also stretch others.", "The lines are at their harmonic, transverse frequencies. Stability away from Γ wasn't calculated. Intensities are areas, averaged over directions and for a mole of the formula as it's written. A relative one has the largest as 100, and is null where symmetry forbids the line. Only the main shares of the kinetic energy are given.", "Harmonic stretches of bonds to H lie several per cent above the real ones.", "The remaining notes are on the crystal's structure and ground state.", "The gap in r²SCAN is typically 20 to 30% too narrow, by our tests."], "values": {"infrared_active_lines": 27, "strongest_line_cm-1": 3432, "its_intensity_km_per_mol": 3945, "total_intensity_km_per_mol": 13858, "highest_polar_longitudinal_frequency_cm-1": 3490, "lines": [{"frequency_cm-1": 77, "symmetry": "Ag", "relative_intensity": null, "raman_active": true, "kinetic_energy": "O 48%, Se 39%", "motion": "shifts SeO₄ groups"}, {"frequency_cm-1": 89, "symmetry": "Ag", "relative_intensity": null, "raman_active": true, "kinetic_energy": "O 39%, Na 32%, Se 29%"}, {"frequency_cm-1": 92, "symmetry": "Au", "relative_intensity": 2, "raman_active": false, "kinetic_energy": "Na 47%, O 45%"}, {"frequency_cm-1": 100, "symmetry": "Ag", "relative_intensity": null, "raman_active": true, "kinetic_energy": "Na 50%, O 26%, Se 24%"}, {"frequency_cm-1": 116, "symmetry": "Au", "relative_intensity": 1, "raman_active": false, "kinetic_energy": "Na 59%, O 33%"}, {"frequency_cm-1": 130, "symmetry": "Au", "relative_intensity": 3, "raman_active": false, "kinetic_energy": "Na 63%, O 33%"}, {"frequency_cm-1": 131, "symmetry": "Ag", "relative_intensity": null, "raman_active": true, "kinetic_energy": "O 37%, Se 33%, Na 29%", "motion": "shifts SeO₄ groups"}, {"frequency_cm-1": 138, "symmetry": "Ag", "relative_intensity": null, "raman_active": true, "kinetic_energy": "O 57%, Na 33%"}, {"frequency_cm-1": 147, "symmetry": "Ag", "relative_intensity": null, "raman_active": true, "kinetic_energy": "Na 73%, O 17%"}, {"frequency_cm-1": 158, "symmetry": "Au", "relative_intensity": 2, "raman_active": false, "kinetic_energy": "O 73%, Na 18%", "motion": "turns SeO₄ groups"}, {"frequency_cm-1": 160, "symmetry": "Ag", "relative_intensity": null, "raman_active": true, "kinetic_energy": "O 89%", "motion": "turns SeO₄ groups"}, {"frequency_cm-1": 180, "symmetry": "Au", "relative_intensity": 2, "raman_active": false, "kinetic_energy": "O 75%", "motion": "turns SeO₄ groups"}, {"frequency_cm-1": 199, "symmetry": "Au", "relative_intensity": 3, "raman_active": false, "kinetic_energy": "O 48%, Mg 32%"}, {"frequency_cm-1": 201, "symmetry": "Ag", "relative_intensity": null, "raman_active": true, "kinetic_energy": "O 74%, Se 16%", "motion": "turns SeO₄ groups"}, {"frequency_cm-1": 215, "symmetry": "Ag", "relative_intensity": null, "raman_active": true, "kinetic_energy": "O 74%, Na 16%"}, {"frequency_cm-1": 235, "symmetry": "Au", "relative_intensity": 0, "raman_active": false, "kinetic_energy": "O 51%, Na 27%, Mg 15%"}, {"frequency_cm-1": 255, "symmetry": "Au", "relative_intensity": 7, "raman_active": false, "kinetic_energy": "O 62%, Mg 26%"}, {"frequency_cm-1": 255, "symmetry": "Ag", "relative_intensity": null, "raman_active": true, "kinetic_energy": "O 83%", "motion": "shifts H₂O groups"}, {"frequency_cm-1": 274, "symmetry": "Ag", "relative_intensity": null, "raman_active": true, "kinetic_energy": "O 59%, Na 37%"}, {"frequency_cm-1": 280, "symmetry": "Au", "relative_intensity": 5, "raman_active": false, "kinetic_energy": "O 55%, Mg 26%"}, {"frequency_cm-1": 283, "symmetry": "Au", "relative_intensity": 4, "raman_active": false, "kinetic_energy": "O 54%, Mg 24%, Na 16%"}, {"frequency_cm-1": 305, "symmetry": "Au", "relative_intensity": 7, "raman_active": false, "kinetic_energy": "Mg 64%, O 30%"}, {"frequency_cm-1": 344, "symmetry": "Au", "relative_intensity": 0, "raman_active": false, "kinetic_energy": "O 87%", "motion": "bends SeO₄ groups"}, {"frequency_cm-1": 348, "symmetry": "Ag", "relative_intensity": null, "raman_active": true, "kinetic_energy": "O 98%", "motion": "bends SeO₄ groups"}, {"frequency_cm-1": 348, "symmetry": "Ag", "relative_intensity": null, "raman_active": true, "kinetic_energy": "O 97%", "motion": "bends SeO₄ groups"}, {"frequency_cm-1": 367, "symmetry": "Au", "relative_intensity": 3, "raman_active": false, "kinetic_energy": "O 92%", "motion": "bends SeO₄ groups"}, {"frequency_cm-1": 380, "symmetry": "Ag", "relative_intensity": null, "raman_active": true, "kinetic_energy": "O 84%", "motion": "shifts H₂O groups"}, {"frequency_cm-1": 407, "symmetry": "Au", "relative_intensity": 5, "raman_active": false, "kinetic_energy": "O 76%, Se 21%", "motion": "bends SeO₄ groups"}, {"frequency_cm-1": 419, "symmetry": "Au", "relative_intensity": 8, "raman_active": false, "kinetic_energy": "O 74%", "motion": "bends SeO₄ groups"}, {"frequency_cm-1": 427, "symmetry": "Ag", "relative_intensity": null, "raman_active": true, "kinetic_energy": "O 83%", "motion": "bends SeO₄ groups"}, {"frequency_cm-1": 440, "symmetry": "Ag", "relative_intensity": null, "raman_active": true, "kinetic_energy": "O 80%, Se 18%", "motion": "bends SeO₄ groups"}, {"frequency_cm-1": 443, "symmetry": "Au", "relative_intensity": 9, "raman_active": false, "kinetic_energy": "O 70%, Se 18%", "motion": "bends SeO₄ groups"}, {"frequency_cm-1": 447, "symmetry": "Ag", "relative_intensity": null, "raman_active": true, "kinetic_energy": "O 79%, Se 17%", "motion": "bends SeO₄ groups"}, {"frequency_cm-1": 519, "symmetry": "Au", "relative_intensity": 2, "raman_active": false, "kinetic_energy": "Mg 49%, O 46%", "motion": "stretches Mg–O"}, {"frequency_cm-1": 651, "symmetry": "Ag", "relative_intensity": null, "raman_active": true, "kinetic_energy": "H 88%", "motion": "turns H₂O groups"}, {"frequency_cm-1": 659, "symmetry": "Au", "relative_intensity": 6, "raman_active": false, "kinetic_energy": "H 89%", "motion": "turns H₂O groups"}, {"frequency_cm-1": 762, "symmetry": "Ag", "relative_intensity": null, "raman_active": true, "kinetic_energy": "H 83%, O 16%", "motion": "turns H₂O groups"}, {"frequency_cm-1": 791, "symmetry": "Au", "relative_intensity": 35, "raman_active": false, "kinetic_energy": "H 77%, O 20%", "motion": "turns H₂O groups"}, {"frequency_cm-1": 804, "symmetry": "Ag", "relative_intensity": null, "raman_active": true, "kinetic_energy": "H 82%, O 15%", "motion": "turns H₂O groups"}, {"frequency_cm-1": 827, "symmetry": "Au", "relative_intensity": 14, "raman_active": false, "kinetic_energy": "O 84%", "motion": "stretches Se–O"}, {"frequency_cm-1": 836, "symmetry": "Ag", "relative_intensity": null, "raman_active": true, "kinetic_energy": "O 72%, Se 16%", "motion": "stretches Se–O antisymmetrically"}, {"frequency_cm-1": 837, "symmetry": "Au", "relative_intensity": 32, "raman_active": false, "kinetic_energy": "O 77%, Se 18%", "motion": "stretches Se–O antisymmetrically"}, {"frequency_cm-1": 850, "symmetry": "Ag", "relative_intensity": null, "raman_active": true, "kinetic_energy": "O 93%", "motion": "stretches Se–O"}, {"frequency_cm-1": 859, "symmetry": "Au", "relative_intensity": 5, "raman_active": false, "kinetic_energy": "O 89%", "motion": "stretches Se–O"}, {"frequency_cm-1": 859, "symmetry": "Ag", "relative_intensity": null, "raman_active": true, "kinetic_energy": "O 72%, Se 17%", "motion": "stretches Se–O antisymmetrically"}, {"frequency_cm-1": 872, "symmetry": "Au", "relative_intensity": 2, "raman_active": false, "kinetic_energy": "H 91%", "motion": "turns H₂O groups"}, {"frequency_cm-1": 919, "symmetry": "Ag", "relative_intensity": null, "raman_active": true, "kinetic_energy": "O 78%, Se 21%", "motion": "stretches Se–O antisymmetrically"}, {"frequency_cm-1": 925, "symmetry": "Au", "relative_intensity": 9, "raman_active": false, "kinetic_energy": "O 70%, Se 20%", "motion": "stretches Se–O antisymmetrically"}, {"frequency_cm-1": 1646, "symmetry": "Au", "relative_intensity": 6, "raman_active": false, "kinetic_energy": "H 94%", "motion": "bends H₂O groups"}, {"frequency_cm-1": 1725, "symmetry": "Ag", "relative_intensity": null, "raman_active": true, "kinetic_energy": "H 94%", "motion": "bends H₂O groups"}, {"frequency_cm-1": 3281, "symmetry": "Ag", "relative_intensity": null, "raman_active": true, "kinetic_energy": "H 93%", "motion": "stretches O–H"}, {"frequency_cm-1": 3299, "symmetry": "Au", "relative_intensity": 80, "raman_active": false, "kinetic_energy": "H 95%", "motion": "stretches O–H"}, {"frequency_cm-1": 3421, "symmetry": "Ag", "relative_intensity": null, "raman_active": true, "kinetic_energy": "H 95%", "motion": "stretches O–H"}, {"frequency_cm-1": 3432, "symmetry": "Au", "relative_intensity": 100, "raman_active": false, "kinetic_energy": "H 94%", "motion": "stretches O–H"}]}, "structure": {"cell": {"a": 5.533, "b": 5.918, "c": 7.191, "alpha": 108.45, "beta": 98.67, "gamma": 107.39}, "sites": [["Na", "2i", 0.3405, 0.7171, 0.2521], ["Mg", "1a", 0, 0, 0], ["H", "2i", 0.079, 0.1545, 0.7002], ["H", "2i", 0.1419, 0.1202, 0.3901], ["Se", "2i", 0.3331, 0.6662, 0.7594], ["O", "2i", 0.068, 0.9588, 0.2703], ["O", "2i", 0.0912, 0.6678, 0.8705], ["O", "2i", 0.2846, 0.3643, 0.6274], ["O", "2i", 0.3501, 0.8319, 0.6163], ["O", "2i", 0.3919, 0.2301, 0.058]], "relaxed_in": "r²SCAN", "starting_structure": "a calculated one from the Open Quantum Materials Database"}, "ground_state": {"method": "r²SCAN", "program": "dft", "energy_above_hull_meV_per_atom": 0, "magnetic_order": "none"}, "notes_on_the_results": {"notes": ["The Born charges, as means over directions and each element's atoms, are 1.16 for Na, 2.22 for Mg, 0.69 for H, 3.19 for Se and −1.37 for O. A line's dipole needn't follow from the mean Born charges, since their principal values run from 1.75 to 2.68 for Mg, from 0.25 to 1.42 for H and from −2.36 to −0.94 for O."]}, "run_times": {"this_property": ["r²SCAN DFPT Γ-point phonons, permittivity and Born charges with their ground state (19 atoms, 48 k-points, further k-points of its own for the field's response): 28 s on 16 vCPUs (AMD EPYC)."]}}